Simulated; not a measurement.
{"formula": "Zr3IrCu2Al3", "space_group": "P-62m", "property": "optical response and colour of a metal", "method": {"name": "r²SCAN", "program": "dft", "known_error": "In our tests on 21 metals, its reflectance near 633 nm missed the measured one by 4 percentage points in the median, but by 19 to 28 in copper, TiN and AuAl₂, and in an earlier test by 38 in VN."}, "notes": ["The spectrum is that of independent particles, without local fields or spin–orbit coupling. The free electrons' damping isn't calculated, but taken as 0.1 eV. The transitions between bands are smeared by 0.1 eV, and their lifetimes, which would smooth peaks and dips, are left out.", "A reflectance is a flat surface's at normal incidence, and the colour is that of its mirror reflection in daylight. They and ε are means over polarisations. The film is free-standing and has that mean ε, and the sunlight is AM1.5G. The sphere is far smaller than the wavelength, and a value for a range is a mean over photon energy.", "r²SCAN puts the filled d bands of Cu too high, so any transitions from them begin too low, in a true metal by some tenths of an eV.", "The lowest plasmon is taken as the first energy at which ε₁ rises through zero with an ε₂ under 2, or under 5 if that zero is sharp. The strongest peak of energy loss can lie far higher. Over 8 eV ε₁ often grazes zero, so the plasmon can be many eV wide, and another zero could have counted. Its energy hasn't been tested against measurement."], "structure": {"cell": {"a": 6.563, "c": 4.068}, "sites": [["Zr", "3f", 0.4181, 0, 0], ["Ir", "1a", 0, 0, 0], ["Cu", "2d", "1/3", "2/3", 0.5], ["Al", "3g", 0.754, 0, 0.5]], "relaxed_in": "r²SCAN", "starting_structure": "a calculated one from the Open Quantum Materials Database"}, "values": {"unscreened_plasma_energy_of_free_electrons_eV": 2.92, "least_unscreened_plasma_energy_over_polarisations_eV": 2.52, "polarisation_of_plasmon_and_onset": "along c", "lowest_plasmon_eV": 16.32, "interband_onset_eV": null, "reflectance_percent": {"450 nm": 46, "550 nm": 50, "633 nm": 54, "650 nm": 54}, "permittivity_at_633_nm": {"ε1": -0.04, "ε2": 22}, "interband_ε2": {"0.5 eV": 41, "0.75 eV": 32, "1 eV": 31, "1.25 eV": 29, "1.5 eV": 25, "2 eV": 21, "3 eV": 12, "5 eV": 10}, "plasmonic_quality_−ε1/ε2_at_633_nm": 0.0, "colour_CIELAB": {"L*": 77, "a*": 1, "b*": 5, "C*": 5}, "sunlight_absorbed_by_an_opaque_piece_percent": 46, "daylight_through_a_10_nm_film_percent": 26, "width_of_hyperbolic_range_eV": 0.0, "absorption_of_a_small_sphere_in_water_um2_per_um3": {"400 to 700 nm": 15, "700 to 1350 nm": 5.4}, "mean_interband_ε2_from_800_to_2500_nm": 30}, "ground_state": {"method": "r²SCAN", "program": "dft", "energy_above_hull_meV_per_atom": 4, "magnetic_order": "none"}, "notes_on_the_results": {"notes": ["The free electrons' plasma energy is 2.92 eV (2.5 across c and 3.6 along c). The plasmon is given for light polarised along c, where the crystal conducts best. That polarisation's ε₁ first rises through zero at 1.42 eV, but with an ε₂ of 15 that is too damped to count as a plasmon. The lowest zero that is sharp, or has little loss, is the plasmon at 16.32 eV.", "For light polarised along c, the ε₂ of the transitions between bands is already over 1 at 0.3 eV, the lowest energy that is looked at, so no onset is given. A clear window, in which it stays under 1 just above the plasmon, is looked for only where the plasmon lies under 5 eV.", "At 633 nm, by axis, ε is −2.1 + 26i across c and 4.1 + 14i along c. Depending on the polarisation, it reflects 59% across c and 44% along c, a contrast of 16 points by the unrounded values.", "The absorption of a small sphere of it in water has no strong, clear peak between 0.5 and 5 eV, but rises to 45 μm² per μm³ by 5 eV. The sphere's plasmon needs ε₁ near −3.5 and a small ε₂.", "From 0.58 eV to 1.41 eV, ε₁ is negative for one polarisation and positive for another, and that is the widest of several such stretches. But to count as hyperbolic it has to be larger in size than ε₂ in both, and no such range is 0.05 eV wide. Within that stretch it comes nearest at 0.71 eV, where ε is 14 + 34i across c and −14 + 32i along c."]}, "run_times": {"this_property": ["r²SCAN single point with independent-particle optics (9 atoms, 539 k-points, 117 bands, k·p interpolation between the k-points): 54 s on 4 vCPUs (AMD EPYC)."]}}